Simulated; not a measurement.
{"title": "Diffusion of Ru through Re, by vacancies", "series": ["Guests in Re, on the host's site", "Ru in elemental metals, on the host's site"], "method": "Plane-wave PAW DFT in our DFT code, in a neutral periodic cell of the ideal crystal, of fixed size, at 0 K, with no zero-point energy or spin–orbit coupling. The learned potential PET-OMat-S 1.0 proposed starting structures, and gives none of the values. r²SCAN relaxed them with quicker settings: a 2×2×2 k-mesh, a smearing of 0.2 eV, coarser grids, larger cores for a host's late metals, and plane waves that fade out around 390 eV. r²SCAN's energies are single points at those structures, on a 6×6×5 mesh (interpolated from a coarser one) with that cutoff at 450 eV and a search for lower electronic and magnetic states, and are extrapolated from a smearing of 0.1 eV to none. PBEsol, RPBE and optB86b-vdW gave single points on the coarse mesh, with spin only where r²SCAN has moments and with those structures stretched to each one's own lattice, and take r²SCAN's correction for the mesh.", "search": "The potential found 8 forms and tried 42 paths between them. r²SCAN then made 9 relaxations, screened the saddles that could matter by single points, and made 5 climbing-image elastic bands, from bent starts. No saddle's vibrations were calculated. The search allows one vacancy, within 5.0 Å of the guest, and at most one host atom on a wrong site, so it leaves out clusters of vacancies. This is diffusion through the perfect lattice, while in a real film grain boundaries are often much faster.", "definitions": "The migration barrier is the highest saddle of the lowest path found on which the guest can travel without end, over the defect's lowest form. The pair has to travel as a whole, so the vacancy must also get round the guest, or leave it and come back. A binding energy is positive where the two attract. The activation energies are the highest saddle over the lone guest on its site, with and without the cost of making the vacancy, and hold at low temperature while few guests are paired. But where a vacancy costs less than the binding energy, most guests on these sites are paired in equilibrium, so the one with equilibrium vacancies counts from the pair, and equals the migration barrier. Clusters aren't allowed for. A guest that prefers another sort of site has to pay that difference too. A removed host atom joins the host. A relaxation volume is by how much the defect would swell the crystal at a fixed shape (which the bulk modulus also assumes), and directions are on the conventional cell's three axes.", "known_errors": "Against measurements, the main method's activation energies were 7% off on average (0.23 eV, and at worst 32% too low, for Pt in Pt) for self-diffusion in 9 metals, and 6% off on average (0.22 eV, and at worst 17% too high, for Al in Zr) for 14 solutes in Ni, W, Ti and Zr. Differences between guests in one host were off by 0.28 eV, which is 74% of their mean size, and 10 of the 11 over 0.3 eV had the right sign. That misses our mark for the differences. The barrier wasn't checked apart from the other terms. In tests, a final mesh 1.6 times as dense moved 9 barriers by 0.01 eV on average (0.4% of their size, and 0.03 eV at most), and 21 vacancies' formation energies by 0.03 eV on average (1.4% of their size, and 0.13 eV at most). Cells of twice the size moved 14 barriers by 0.09 eV on average (3.0% of their size, and 0.39 eV at most), and 12 vacancies' formation energies by 0.07 eV on average (2.3% of their size, and 0.29 eV at most). VASP in our DFT code's place moved 7 barriers by 0.01 eV on average (0.3% of their size, and 0.02 eV at most), and 4 vacancies' formation energies by 0.01 eV on average (0.3% of their size, and 0.02 eV at most). The search can miss a lower path or form. Of 53 routes that a test searched again, twice as hard and with other potentials, 4 ended with a saddle or a resting form over 0.1 eV lower, and 2 with one that much higher, by up to 23% of the barrier. Binding energies are less sure in proportion. The denser mesh moved 7 of them by 0.03 eV on average (9% of their size, and 0.06 eV at most), and the larger cells moved 10 by 0.04 eV (10%, and 0.14 eV at most).", "host": {"name": "Re", "structure": "hexagonal close-packed", "space_group": "P6_3/mmc (194)", "r²SCAN lattice constants, Å": [2.759, 2.759, 4.46], "r²SCAN bulk modulus, GPa": 387, "supercell": "96 sites, at least 11.04 Å from their images"}, "values": {"migration barrier, eV": {"r²SCAN": 1.93, "PBEsol": 2.01, "RPBE": 1.79, "optB86b-vdW": 1.91}, "vacancy's formation energy, eV": {"r²SCAN": 3.25, "PBEsol": 3.49, "RPBE": 3.13, "optB86b-vdW": 3.33}, "activation energy with equilibrium vacancies, eV": {"r²SCAN": 5.15, "PBEsol": 5.47, "RPBE": 4.89, "optB86b-vdW": 5.21}, "binding energy of the lowest pair, eV": {"r²SCAN": 0.03, "PBEsol": 0.03, "RPBE": 0.03, "optB86b-vdW": 0.03}, "activation energy at a fixed concentration of vacancies, eV": {"r²SCAN": 1.9, "PBEsol": 1.98, "RPBE": 1.76, "optB86b-vdW": 1.88}, "r²SCAN binding energy of a pair 4.78 Å apart, partly with the quicker settings, eV": 0.0, "the path's highest hop that moves the guest": {"in which": "the guest moves 2.65 Å", "its top over the lowest pair, eV": {"r²SCAN": 1.93, "PBEsol": 2.01, "RPBE": 1.79, "optB86b-vdW": 1.91}}, "directions": "That barrier is for travel in all three dimensions.", "agreement": "r²SCAN, PBEsol, RPBE and optB86b-vdW put the migration barrier from 1.79 to 2.01 eV, a spread of 11% of r²SCAN's value."}, "rates": {"about": "Each is log₁₀ of a rate in s⁻¹, as ν exp(−E/kT) with that functional's energy. ν is 3.7 THz, the frequency in a sine-shaped well of the limiting hop's r²SCAN height, length and mass. That leaves out the entropy and the number of equivalent hops, which can add two or more decades, and an error of 0.1 eV is 0.75 decades at 400 °C.", "one pair's passages over the highest saddle": {"100 °C": {"r²SCAN": -13.4, "PBEsol": -14.6, "RPBE": -11.7, "optB86b-vdW": -13.2}, "400 °C": {"r²SCAN": -1.9, "PBEsol": -2.5, "RPBE": -0.9, "optB86b-vdW": -1.7}, "800 °C": {"r²SCAN": 3.5, "PBEsol": 3.1, "RPBE": 4.1, "optB86b-vdW": 3.6}}, "one guest atom's, with equilibrium vacancies": {"100 °C": {"r²SCAN": -57.0, "PBEsol": -61.3, "RPBE": -53.5, "optB86b-vdW": -57.8}, "400 °C": {"r²SCAN": -26.0, "PBEsol": -28.4, "RPBE": -24.0, "optB86b-vdW": -26.5}, "800 °C": {"r²SCAN": -11.6, "PBEsol": -13.1, "RPBE": -10.4, "optB86b-vdW": -11.9}}}, "the lowest form, in r²SCAN": {"form": "The guest is on a site of Re, 0.01 Å from its centre. Empty site: Re (4.8 Å from the guest).", "guest's nearest atoms' distances, Å": {"Re": [2.7, 2.72, 2.72, 2.72, 2.72, 2.73, 2.74, 2.75, 2.75, 2.75, 2.76, 2.8]}, "guest's Bader charge, e": -0.27, "guest's Bader volume, Å³": 14.0, "guest's moment, μB": 0.0, "relaxation volume, Å³": -5.9, "atoms around the guest (x y z from it, Å)": "Re 1.39 -0.80 -2.17; Re 0.00 1.58 2.21; Re -1.37 -0.80 -2.21; Re 0.00 1.58 -2.21; Re -1.37 -0.80 2.21; Re 1.39 -0.78 2.22; Re -2.74 -0.02 0.00; Re -1.37 2.38 -0.01; Re 1.37 2.38 0.00; Re 1.39 -2.38 0.01; Re -1.38 -2.39 0.00; Re 2.80 -0.04 0.02"}, "the highest saddle, in r²SCAN": {"on a hop in which": "the guest moves 2.65 Å", "guest's nearest atoms' distances, Å": {"Re": [2.54, 2.54, 2.54, 2.54, 3.02, 3.02, 3.02, 3.02]}, "guest's Bader charge, e": -0.21, "guest's Bader volume, Å³": 17.2, "guest's moment, μB": 0.0, "relaxation volume, Å³": -3.5, "atoms around the guest (x y z from it, Å)": "Re -0.75 2.10 1.20; Re -2.20 -0.40 1.20; Re 2.20 0.40 -1.20; Re 0.75 -2.10 -1.20; Re 2.05 1.93 1.09; Re -0.64 -2.74 1.09; Re 0.64 2.74 -1.10; Re -2.05 -1.93 -1.10; Re 0.66 -0.38 -3.29; Re -0.66 0.38 3.29"}, "path": {"about": "Energies here are r²SCAN's with the quicker settings, over form A, which is the lowest with the final ones. These hops can be repeated without end, and each round advances the guest by 2.23 Å along [0 0 1] on average.", "forms": {"A": {"energy, eV": 0.0, "form": "The guest is on a site of Re, 0.01 Å from its centre. Empty site: Re (4.8 Å from the guest)."}, "B": {"energy, eV": 0.05, "form": "The guest is on a site of Re, 0.01 Å from its centre. Empty site: Re (2.8 Å from the guest)."}, "C": {"energy, eV": 0.09, "form": "The guest is on a site of Re, 0.06 Å from its centre. Empty site: Re (2.7 Å from the guest)."}}, "hops": [{"from": "A", "to": "B", "in which": "an atom of Re moves 2.64 Å", "top, eV": 1.85}, {"from": "B", "to": "C", "in which": "an atom of Re moves 2.63 Å", "top, eV": 1.92}, {"from": "C", "to": "C", "in which": "the guest moves 2.65 Å", "top, eV": 2.06}, {"from": "C", "to": "B", "in which": "an atom of Re moves 2.63 Å", "top, eV": 1.92}, {"from": "B", "to": "A", "in which": "an atom of Re moves 2.64 Å", "top, eV": 1.85}]}, "run_times": ["r²SCAN relaxation of the perfect supercell, in our DFT code (96 atoms): 49 s on 16 vCPUs (AMD EPYC).", "r²SCAN single points at the full cutoff, on the fine mesh with a search for lower electronic states, and on the coarse mesh, in our DFT code, 9 runs (95 to 96 atoms): 520 to 1,199 s each on 16 vCPUs (AMD EPYC, Intel Xeon).", "single points in PBEsol, RPBE, optB86b-vdW, in our DFT code, 4 runs (95 to 96 atoms): 114 to 1,063 s each on 8 vCPUs (AMD EPYC, Intel Xeon).", "relaxations of a reference crystal or molecule in each functional, in our DFT code, 4 runs (2 atoms): 6 to 14 s each on 8 vCPUs (AMD EPYC).", "a search for forms and paths with the learned potential PET-OMat-S 1.0, which only proposes structures (95 atoms): 269 s on 8 vCPUs (AMD EPYC).", "a stretch of the search for the lowest path, which is many r²SCAN relaxations and elastic bands, in our DFT code (95 atoms): 1,490 s on 16 vCPUs (AMD EPYC).", "a search for single sites' forms with the learned potential PET-OMat-S 1.0, which only proposes structures, 2 runs (95 to 96 atoms): 55 to 129 s each on 4 vCPUs (AMD EPYC).", "r²SCAN relaxations of one site, in our DFT code, 2 runs (95 to 96 atoms): 41 to 151 s each on 8 vCPUs (AMD EPYC)."]}